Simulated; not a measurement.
{"formula": "InRuO4", "space_group": "P2_1/c", "property": "band gap", "method": {"name": "HSE06, without phonons or spin–orbit coupling", "program": "dft", "known_error": "In our one test on a magnet of a 4d or 5d metal HSE06's gap was about 2 eV wider than the measured one, and in 44 magnetic insulators of 3d metals it missed by 0.7 eV on average."}, "notes": ["Whether the gap is direct is judged in the zone of the magnetic cell, which is twice as large as the crystal's primitive cell and folds its bands.", "HSE06 with spin–orbit coupling isn't set up here for magnets.", "Spin–orbit coupling, which is left out, may change this gap.", "The remaining notes are on the crystal's structure and ground state.", "r²SCAN can choose the wrong magnetic order, or give one to a crystal that really has none."], "caution": "The crystal's structure or ground state is in some doubt; see the notes after the results.", "values": {"band_gap_eV": 1.77, "gap_type": "indirect", "least_direct_gap_eV": 1.9, "band_gap_with_spin_orbit_eV": null}, "structure": {"cell": {"a": 5.678, "b": 4.74, "c": 5.579, "beta": 110.56}, "sites": [["In", "2a", 0, 0, 0], ["Ru", "2d", 0.5, 0, 0.5], ["O", "4e", 0.1721, 0.1656, 0.377], ["O", "4e", 0.3704, 0.7123, 0.679]], "relaxed_in": "r²SCAN", "starting_structure": "a calculated one from the Alexandria database"}, "ground_state": {"method": "r²SCAN", "program": "dft", "energy_above_hull_meV_per_atom": 5, "band_gap_eV": 0.63, "magnetic_order": "antiferromagnetic"}, "notes_on_the_results": {"notes": ["The remaining notes are on the crystal's structure and ground state.", "The ground state leaves out spin–orbit coupling, which is strong on Ru, and can change or remove the moments, and with them the order and any gap."]}, "run_times": {"this_property": ["HSE06 single point with band energies (24 atoms, 24 k-points, bands at 3 k-points, spin-polarised): 56 s on 16 vCPUs (AMD EPYC)."]}}